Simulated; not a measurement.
{"formula": "CuBeGaSe3", "space_group": "Cm", "property": "Bader charges", "method": {"name": "r²SCAN, with Bader's analysis of the density", "program": "our DFT code", "known_error": "In our tests on over 100 crystals, our DFT code's and VASP's mean charges of an element differed by 0.01 e in the median, and by about 0.3 e at most, in perchlorates, where our DFT code's match a calculation with all the electrons."}, "notes": ["Sites are numbered by element in the order of the structure's list, and are given only where an element's atoms differ by 0.05 e or more.", "A Bader charge is not an oxidation state: in a salt it's usually smaller, and in an alloy it also counts how the atoms share the space.", "Our own script averages the atoms' charges, and gives any maximum of the density on a bond between two like atoms of a non-metal or metalloid to those atoms.", "The remaining notes are on the crystal's structure and ground state.", "r²SCAN puts Cu's and Ag's filled d levels too high, so such a compound's gap is typically 0.6 to 1.1 eV too narrow, and can close."], "values": {"mean_charges_e": {"Cu": 0.41, "Be": 1.63, "Ga": 1.07, "Se": -1.04}, "charges_of_unlike_sites_e": {"Se1": -0.95, "Se2": -0.99, "Se3": -1.17}, "mean_basin_volumes_Å3": {"Cu": 15.0, "Be": 2.5, "Ga": 14.4, "Se": 29.7}}, "structure": {"cell": {"a": 12.736, "b": 3.841, "c": 5.482, "beta": 115.42}, "sites": [["Cu", "2a", 0, 0, 0], ["Be", "2a", 0.3395, 0, 0.3417], ["Ga", "2a", 0.6694, 0, 0.6829], ["Se", "2a", 0.1771, 0, 0.4139], ["Se", "2a", 0.4933, 0, 0.7338], ["Se", "2a", 0.8373, 0, 0.1153]], "relaxed_in": "r²SCAN", "starting_structure": "a calculated one, made by putting other elements into a structure from the Materials Project or the Crystallography Open Database and relaxing it with the learned potential PET-OMat"}, "ground_state": {"method": "r²SCAN", "program": "our DFT code", "energy_above_hull_meV_per_atom": 27, "magnetic_order": "none"}, "run_times": {"this_property": ["Our DFT code, r²SCAN single point with Bader charges (6 atoms, 320 k-points): 24 s on 4 vCPUs (AMD EPYC)."]}}